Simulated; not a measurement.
{"formula": "LaTiSb2", "space_group": "P4/nmm", "property": "a calculation that gave no result", "of": {"calculation": "magnetocrystalline anisotropy", "settings": {"functional": "r2SCAN", "self-consistent": false}}, "method": {"name": "magnetocrystalline anisotropy, for the crystal as relaxed in r²SCAN+rVV10", "program": "dft"}, "notes": ["The remaining notes are on the crystal's structure and ground state.", "r²SCAN+rVV10 can give a metal moments that are too large, or that the real one lacks, and can choose the wrong order."], "caution": "The crystal's structure or ground state is in some doubt; see the notes after the results.", "structure": {"origin_choice": 2, "cell": {"a": 4.308, "c": 11.454}, "sites": [["La", "2c", 0.25, 0.25, 0.2768], ["Ti", "2a", 0.75, 0.25, 0], ["Sb", "2b", 0.75, 0.25, 0.5], ["Sb", "2c", 0.25, 0.25, 0.8364]], "relaxed_in": "r²SCAN+rVV10", "starting_structure": "a calculated one from the Open Quantum Materials Database"}, "ground_state": {"method": "r²SCAN+rVV10", "program": "dft", "energy_above_hull_meV_per_atom": 84, "magnetic_order": "antiferromagnetic", "kind_of_order_is_decided_in_this_method": false}, "notes_on_the_results": {"notes": ["The anisotropy is not settled, since the spins' response to spin–orbit coupling could not be solved.", "The remaining notes are on the crystal's structure and ground state.", "The magnetic order is undecided, since the lowest states are too close to rank with confidence."]}, "run_times": {"this_calculation": ["r²SCAN single point with force-theorem magnetic anisotropy, stopped by an error (16 atoms, 98 k-points, spin-polarised): 2.0 min on 16 vCPUs (Intel Xeon)."]}}